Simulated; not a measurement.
{"formula": "K2NiRhF6", "space_group": "I4/mmm", "property": "relaxed structure and formation energy", "method": {"name": "r²SCAN+U (U = 2.4 eV on Ni)", "program": "dft", "known_error": "On oxides and halides with a U in our tests, it missed measured formation enthalpies by 0.03 eV per atom and volumes by 1% on average. Its competing phases and elements may have used any of our builds. Put on one zero, their energies agreed within 0.13 meV per atom in nine of ten, but about one magnetic run in fifty ended in another state."}, "notes": ["A learned potential took the relaxation's first steps, and DFT finished it. No distortion of lower symmetry was looked for, except any that an order of spins or orbitals brings, so the crystal may be unstable against one.", "The hull is built from a list of measured and predicted phases of these elements, in the same method. Most of those were relaxed by a learned potential and then loosely by DFT, which in a few left the potential's cell as it was.", "The energies of the metals with a U, and of O₂, F₂ and Cl₂, each have a shift that is fitted to measured formation enthalpies.", "In our tests on fluorides of Cr and Co, the method favoured the metal's higher valence by about 0.2 eV per metal atom, which bears on the energy above the hull.", "A label such as F1 counts that element's sites, in the structure's order.", "The formation energy is relative to bcc K, Ni's fitted energy, fcc Rh and F₂'s fitted energy.", "Our list of phases has no other structure of this formula, so none was compared.", "The calculation leaves out spin–orbit coupling, which is strong on Rh, and can change or remove the moments, and with them the order and any gap.", "r²SCAN+U can choose the wrong magnetic order, or give one to a crystal that really has none."], "caution": "Some of these results are doubtful; see the notes after them.", "values": {"formation_energy_eV_per_atom": -2.369, "energy_above_hull_meV_per_atom": 99, "band_gap_eV": 1.05, "gap_is_direct": false, "least_direct_gap_eV": 1.13, "density_g_per_cm3": 4.19, "volume_Å3_per_atom": 14.02, "magnetic_order": "ferrimagnetic", "kind_of_order_is_decided_in_this_method": true, "net_moment_μB_per_formula_unit": 1.0, "dimensions_of_bonding": 3, "is_polar": false, "nearest_neighbours_Å": {"Ni–F": 1.96, "Rh–F": 2.04, "K–F": 2.87}, "neighbours": {"K": "12 F (4 at 2.87 and 8 at 2.95 Å) [KF₁₂ cuboctahedron]", "Ni": "6 F (2 at 1.96 and 4 at 2.01 Å) [NiF₆ octahedron]", "Rh": "6 F (4 at 2.04 and 2 at 2.32 Å) [RhF₆ octahedron, uneven bonds]", "F1": "1 Ni at 1.96 Å, 1 Rh at 2.32 Å (Ni–F–Rh 180°) and 4 K at 2.87 Å", "F2": "1 Ni at 2.01 Å, 1 Rh at 2.04 Å (Ni–F–Rh 180°) and 4 K at 2.95 Å"}, "shortest_distances_of_other_pairs_Å": {"K–Ni": 3.57, "K–Rh": 3.57}, "lowest_mixture_of_other_formulas": [{"formula": "KNiF3", "space_group": "Pm-3m", "share_of_atoms": 0.5, "formation_energy_eV_per_atom": -2.675, "structure_is_from": "the Materials Project"}, {"formula": "K5Rh3F14", "space_group": "P4/mnc", "share_of_atoms": 0.44, "formation_energy_eV_per_atom": -2.459, "structure_is_by_analogy": true}, {"formula": "Rh", "share_of_atoms": 0.033}, {"formula": "RhF3", "space_group": "R-3c", "share_of_atoms": 0.027, "formation_energy_eV_per_atom": -1.827, "structure_is_from": "the Materials Project"}], "energy_above_that_mixture_meV_per_atom": 99}, "structure": {"cell": {"a": 5.722, "c": 8.565}, "sites": [["K", "4d", 0, 0.5, 0.25], ["Ni", "2a", 0, 0, 0], ["Rh", "2b", 0, 0, 0.5], ["F", "4e", 0, 0, 0.2288], ["F", "8h", 0.2481, 0.2481, 0]], "relaxed_in": "r²SCAN+U (U = 2.4 eV on Ni)", "before_relaxation": {"source": "a calculated one from the Alexandria database", "space_group": "I4/mmm", "cell": {"a": 5.809, "c": 8.749}, "sites": [["K", "4d", 0, 0.5, 0.25], ["Ni", "2a", 0, 0, 0], ["Rh", "2b", 0, 0, 0.5], ["F", "4e", 0, 0, 0.2264], ["F", "8h", 0.2482, 0.2482, 0]]}}, "notes_on_the_results": {"notes": ["Through its 6 F, Ni shares corners with 6 Rh. Through its 6 F, Rh shares corners with 6 Ni. That count leaves out K.", "Occupations of the d shells' natural orbitals, out of 1 for each spin, with U = 2.4 eV on Ni: Ni, majority 1.00 × 3, 0.99 × 2 and minority 1.00 × 3, 0.13, 0.09.", "The band gap is indirect, from the zone-boundary point k = (0.5, 0, 0.5) to the zone-boundary point k = (0.5, 0.5, 0.5). Both edges of the gap belong to the minority spin. The least direct gap within one spin lies at the zone-boundary point k = (0.5, 0.5, 0.5). Here k is in the reciprocal axes of the conventional cell.", "The crystal has moments on Rh, which has no U, and in our tests on such compounds the gap in r²SCAN+U was typically a third of HSE06's."]}, "run_times": {"relaxation_and_ground_state": ["The learned potential PET-OMat, first guess at the structure, which DFT may not use (10 atoms): 8 s on 4 vCPUs (AMD EPYC).", "r²SCAN+U single point, 12 runs: from 7 s (10 atoms, 75 k-points, light settings) to 31 s (20 atoms, 32 k-points, spin-polarised, light settings) on 4 vCPUs (Intel Xeon), summing to 3.6 min.", "r²SCAN+U relaxation, 2 runs (10 atoms, 75 k-points, spin-polarised): 15 s (5 steps) and 25 s (6 steps) on 4 vCPUs (Intel Xeon).", "r²SCAN+U relaxation (20 atoms, 32 k-points, spin-polarised, 6 steps): 11 s on 16 vCPUs (Intel Xeon).", "r²SCAN+U single point with band energies (10 atoms, 7×7×7 k-mesh, bands at 62 k-points, spin-polarised): 10 s on 16 vCPUs (Intel Xeon).", "r²SCAN+U single point with band energies, 2 runs (10 atoms, 7×7×7 k-mesh, spin-polarised): 24 s (bands at 10 k-points) and 35 s (bands at 36 k-points) on 4 vCPUs (Intel Xeon).", "Together these used 27 vCPU-minutes."]}}